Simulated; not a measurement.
{"formula": "Nb2PdS6", "space_group": "C2/m", "property": "relaxed structure and formation energy", "method": {"name": "r²SCAN+rVV10", "program": "dft", "known_error": "On layered crystals in our tests, it missed measured formation enthalpies by 0.08 eV per atom and volumes by 1.9% on average. Its competing phases and elements may have used any of our builds. Put on one zero, their energies agreed within 0.13 meV per atom in nine of ten, but about one magnetic run in fifty ended in another state."}, "notes": ["A learned potential took the relaxation's first steps, and DFT finished it. No distortion of lower symmetry was looked for, except any that an order of spins or orbitals brings, so the crystal may be unstable against one.", "The hull is built from a list of measured and predicted phases of these elements, in the same method. Most of those were relaxed by a learned potential and then loosely by DFT, which in a few left the potential's cell as it was.", "In our tests the cohesive energies of 22 transition metals missed by 0.4 eV per atom on average, and a compound carries its elements' errors in proportion.", "The states at the Fermi level are averaged over about 0.1 eV.", "A label such as S1 counts that element's sites, in the structure's order.", "Our list of phases has no other structure of this formula, so none was compared."], "values": {"formation_energy_eV_per_atom": -0.967, "energy_above_hull_meV_per_atom": 0, "cohesive_energy_eV_per_atom": 5.02, "band_gap_eV": 0.0, "states_at_fermi_level_per_eV_per_atom": 0.14, "unenhanced_sommerfeld_coefficient_mJ_per_K2_per_mol_of_atoms": 0.34, "density_g_per_cm3": 4.6, "volume_Å3_per_atom": 19.46, "magnetic_order": "none", "dimensions_of_bonding": 2, "is_polar": false, "nearest_neighbours_Å": {"Pd–S": 2.33, "Nb–S": 2.48}, "neighbours": {"Pd": "4 S (2 at 2.33 and 2 at 2.34 Å) and 4 Nb at 3.23 Å [PdS₄ square, angles 84 to 96°]", "Nb": "7 S at 2.48 to 2.61 Å and 2 Pd at 3.23 Å", "S1": "1 Pd at 2.34 Å and 2 Nb at 2.50 Å", "S2": "1 Pd at 2.33 Å and 2 Nb at 2.48 Å", "S3": "3 Nb (2 at 2.49 and 1 at 2.61 Å)"}, "shortest_distances_of_other_pairs_Å": {"Pd–Pd": 3.28, "Nb–Nb": 3.28}, "lowest_mixture_of_other_formulas": [{"formula": "Nb2Pd3S8", "space_group": "Pbam", "share_of_atoms": 0.481, "formation_energy_eV_per_atom": -0.821, "structure_is_by_analogy": true}, {"formula": "NbS3", "space_group": "P2_1/m", "share_of_atoms": 0.296, "formation_energy_eV_per_atom": -0.973, "structure_is_from": "the Materials Project"}, {"formula": "NbS2", "space_group": "P6_3/mmc", "share_of_atoms": 0.222, "formation_energy_eV_per_atom": -1.225, "structure_is_from": "the Materials Project"}], "energy_above_that_mixture_meV_per_atom": -11}, "structure": {"cell": {"a": 11.886, "b": 3.28, "c": 9.978, "beta": 115.8}, "sites": [["Pd", "2a", 0, 0, 0], ["Nb", "4i", 0.3157, 0, 0.7076], ["S", "4i", 0.0114, 0, 0.2402], ["S", "4i", 0.2174, 0, 0.1263], ["S", "4i", 0.34, 0, 0.4596]], "relaxed_in": "r²SCAN+rVV10", "before_relaxation": {"source": "a calculated one from the Materials Project", "space_group": "C2/m", "cell": {"a": 12.375, "b": 3.304, "c": 10.166, "beta": 117.26}, "sites": [["Pd", "2a", 0, 0, 0], ["Nb", "4i", 0.3169, 0, 0.7075], ["S", "4i", 0.0147, 0, 0.2379], ["S", "4i", 0.2122, 0, 0.1274], ["S", "4i", 0.3363, 0, 0.4607]]}}, "notes_on_the_results": {"notes": ["Through its 4 S, Pd shares edges with 4 Nb. Through its 7 S, Nb shares faces with 2 Nb, and edges with 2 Pd and 2 Nb.", "The strongest bonds, judged by their lengths, form layers, and the shortest contact between those is S–S at 3.37 Å.", "The formation energy is relative to fcc Pd (ferromagnetic in r²SCAN+rVV10, unlike the real metal; the moments lower that metal by about 10 meV per Pd atom), bcc Nb and orthorhombic S₈.", "The relaxed crystal is itself among the listed phases, one from the Materials Project, and the Materials Project or the COD lists a sample in its space group.", "No lower state came from starting with parallel spins.", "It has no gap, as the valence and conduction bands overlap, by at least 0.31 eV."]}, "run_times": {"relaxation_and_ground_state": ["r²SCAN+rVV10 single point, 2 runs (9 atoms): 6 s (225 k-points, light settings) and 9 s (54 k-points, spin-polarised) on 4 vCPUs (AMD EPYC).", "r²SCAN+rVV10 single point, 2 runs (9 atoms, 225 k-points, spin-polarised, light settings): 7 to 9 s each on 16 vCPUs (AMD EPYC).", "r²SCAN+rVV10 relaxation, 3 runs (9 atoms): from 8 s (225 k-points, 2 steps) to 15 s (225 k-points, 8 steps) on 16 vCPUs (AMD EPYC), summing to 37 s.", "r²SCAN+rVV10 single point with band energies, 4 runs (9 atoms, 288 k-points): from 7 s (bands at 68 k-points) to 22 s (bands at 1,215 k-points) on 16 vCPUs (AMD EPYC), summing to 47 s.", "Together these used 28 vCPU-minutes."]}}